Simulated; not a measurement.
{"formula": "TiRhIrIn", "space_group": "F-43m", "property": "magnetic ground state among collinear orders", "method": {"name": "r²SCAN", "program": "dft", "known_error": "On metals with no moment on V to Ni or in an f shell in our tests, it told rightly whether a magnet has a net moment or is an antiferromagnet in 4 of 7, gave moments to 7 of 18 that have no magnetic order, and made weak magnets' moments several times too large. Its competing phases and elements may have used any of our builds. Put on one zero, their energies agreed within 0.13 meV per atom in nine of ten, but about one magnetic run in fifty ended in another state."}, "notes": ["The moments are spins alone, and a site's is that within a sphere whose radius is about 0.4 of its atom's shortest bond.", "The values with spin–orbit coupling rest on a further run, with no atom moved and the spins started along c. All the others leave it out.", "The polarisation is averaged over about 0.1 eV.", "The magnetic orders were compared without spin–orbit coupling, which is strong on Rh, and can change which is lowest."], "caution": "Some of these results are doubtful; see the notes after them.", "structure": {"cell": {"a": 6.31}, "sites": [["Ti", "4a", 0, 0, 0], ["Rh", "4c", 0.25, 0.25, 0.25], ["Ir", "4d", 0.75, 0.75, 0.75], ["In", "4b", 0.5, 0.5, 0.5]], "relaxed_in": "r²SCAN", "starting_structure": "a calculated one from the Alexandria database"}, "values": {"magnetic_order": "ferromagnetic", "kind_of_order_is_decided_in_this_method": true, "net_moment_μB_per_formula_unit": 0.83, "magnetisation_T": 0.15, "site_moments_μB": {"Ti": 0.14, "Rh": 0.46, "Ir": 0.23}, "spin_polarisation_at_fermi_level_percent": 21, "with_spin_orbit": {"sizes_of_spin_moments_μB": {"Rh": 0.45, "Ir": 0.23}, "net_spin_moment_μB_per_formula_unit": 0.81}, "without_it_on_the_same_k_points": {"sizes_of_spin_moments_μB": {"Rh": 0.46, "Ir": 0.23}, "net_spin_moment_μB_per_formula_unit": 0.83}, "list_of_orders": [{"order": "parallel spins", "energy_meV_per_magnetic_atom": 0}, {"order": "spins opposed in 2/3 of the Rh–Rh pairs at 4.46 Å (0.1 μB on Ir)", "energy_meV_per_magnetic_atom": 4.5}, {"order": "no moments", "energy_meV_per_magnetic_atom": 11.6}]}, "ground_state": {"method": "r²SCAN", "program": "dft", "energy_above_hull_meV_per_atom": 70}, "notes_on_the_results": {"notes": ["By their coarse meshes of k-points, the list's energies can be several meV off.", "DFT often gives a metal weak moments that the real one lacks, so this one's may not be real.", "This is the lowest state found from nine collinear starts. The list's distances and energies, per Rh or Ir atom, are from rougher runs with fewer k-points, on the structure relaxed from parallel spins. With the full k-points, and relaxed only where that promised a gain, the best other state lies 8.2 meV per Rh or Ir atom higher."]}}